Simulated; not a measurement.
{"material": "amorphous C₅₃H₄₇ at 2.086 g/cm³", "family": "covalent amorphous films", "design": {"base": "C", "second": "H", "second_percent": 47, "third": null, "third_percent": 0, "fourth": null, "fourth_percent": 0, "packing": 90}, "nominal_atomic_percent": {"C": 53.0, "H": 47.0}, "method": "One cell of this glass, which learned potentials quenched from the melt and DFT then relaxed. One cell's values scatter about the glass's. Springs hindered gas molecules from forming while it was hot, and where there is Si they also hinder any O from bonding to C or H. The density is an input. So fast a quench leaves far more dangling bonds than a real film has, and the composition may really crystallise or unmix. VASP then calculated the cells in r²SCAN+rVV10 at one k-point, without spin. A cell counts as relaxed if no force is over 0.15 eV/Å. A learned potential proposes how the ions follow a strain or a field, and directions in which it slides are pinned. That can leave one cell's modulus a fifth too high. The moduli are Voigt's averages, an upper bound. Neighbours are counted within 0.4 Å of the sum of their covalent radii but not across four-membered rings, and their means are over the atoms other than hydrogen. The mean bond length averages each kind of bond's median, and leaves out bonds to hydrogen. The formation energy is from the elements' crystals and molecules, whose runs had their own cutoff and k-meshes, with no correction. The electrons' responses are plain r²SCAN's. The spectrum is of independent electrons on a finer mesh, with the empty bands raised by HSE06's shift. The index is at 633 nm, from ε∞ in a finite field, with that spectrum's dispersion. A defect's absorption can pull a cell's index below √ε∞.", "check_against_measurements": {"summary": "Against measurements on deposited films, at their measured densities, this method's mean error, and its root-mean-square error in a change, were: Young's modulus 15% high and 31% (9 cases, and 4 with no value); index 31% high and 76% (10 cases, and 7 with no value); dielectric constant κ 4% low and 23% (13 cases, and 1 with no value). Over amorphous materials of all sorts, they were 1% high and 2% for 50 bond lengths, and 1% high and 13% for 53 coordination numbers. The index did no better than predicting no change. No formation energy or thermal conductivity was compared.", "properties": {"Young's modulus": {"bar": "missed, with an error in a change of 31%, against a bar of 22% and 143% for predicting no change", "least_change_taken_as_resolved": "37%"}, "dielectric constant κ": {"bar": "missed, with an error in a change of 23%, against a bar of 15% and 40% for predicting no change", "least_change_taken_as_resolved": "27%"}, "mean bond length": {"bar": "missed, with an error in a change of 2.7% among films, against a bar of 2% and 22% for predicting no change", "least_change_taken_as_resolved": "4%"}, "mean coordination number": {"bar": "missed, with an error in a change of 13% (15% among films), against a bar of 10% and 69% for predicting no change", "least_change_taken_as_resolved": "17%"}}, "failed": {"refractive index": "an error in a change of 76%, against a bar of 3.5% and 18% for predicting no change"}}, "atoms_in_the_cell": {"C": 79, "H": 70}, "density_g_per_cm3": 2.086, "youngs_modulus_gpa": 226.222, "mean_coordination": 3.722, "mean_bond_length_angstrom": 1.502, "formation_energy_ev_per_atom": 0.102, "pressure_gpa": 16.519, "bulk_modulus_gpa": 163.316, "shear_modulus_gpa": 89.124, "failures": [], "structure_from_the_learned_potential": {"cubic_cell_side_angstrom": 9.327, "positions_angstrom": {"C": [[5.144, 6.886, 2.669], [1.889, 4.206, 2.436], [8.797, 3.96, 1.377], [1.922, 9.31, 0.212], [8.527, 0.078, 6.874], [1.059, 8.605, 2.425], [2.414, 5.181, 7.772], [0.195, 7.594, 8.265], [5.115, 1.151, 0.175], [4.818, 4.84, 6.337], [8.597, 6.808, 5.177], [6.322, 7.843, 2.828], [4.182, 8.092, 8.661], [2.483, 5.571, 6.326], [1.801, 0.404, 3.068], [3.686, 5.07, 5.619], [8.764, 5.518, 4.65], [6.277, 7.824, 0.479], [8.491, 4.356, 5.527], [2.428, 2.874, 2.956], [0.868, 0.687, 8.644], [6.152, 1.278, 8.684], [5.655, 1.287, 4.43], [1.999, 1.86, 5.212], [9.09, 9.058, 8.214], [1.39, 2.173, 6.56], [1.71, 1.053, 7.466], [7.823, 7.07, 6.443], [7.246, 4.537, 6.301], [2.898, 8.747, 8.458], [3.671, 4.877, 8.461], [7.711, 0.331, 1.8], [0.308, 7.671, 3.148], [7.581, 3.008, 7.994], [6.37, 2.19, 7.574], [4.229, 1.66, 4.195], [4.704, 4.067, 3.555], [1.605, 2.913, 4.247], [2.499, 5.339, 3.326], [0.262, 4.099, 2.693], [0.013, 6.467, 2.515], [3.953, 2.777, 3.215], [6.774, 1.495, 2.066], [6.493, 8.751, 1.63], [5.994, 3.951, 4.327], [4.83, 4.835, 7.788], [1.451, 0.624, 4.535], [8.56, 5.262, 8.298], [4.143, 7.501, 1.734], [3.154, 0.819, 7.856], [9.287, 6.378, 1.12], [7.022, 3.131, 4.01], [7.387, 8.52, 6.487], [6.063, 4.525, 5.658], [8.642, 5.224, 0.511], [3.881, 0.78, 6.539], [8.338, 3.142, 4.69], [3.501, 1.85, 5.503], [6.144, 4.94, 8.495], [8.385, 6.711, 7.841], [3.83, 5.18, 4.113], [3.506, 4.606, 0.586], [4.653, 6.492, 4.023], [0.509, 7.386, 0.388], [4.798, 7.704, 0.433], [1.962, 1.632, 2.116], [2.775, 1.008, 0.943], [1.207, 8.383, 1.076], [9.048, 7.837, 4.41], [5.571, 0.691, 1.547], [7.373, 4.481, 7.764], [0.157, 2.951, 3.698], [3.684, 1.565, 9.137], [2.093, 4.406, 0.972], [6.223, 4.364, 0.557], [7.485, 4.666, 1.292], [9.135, 5.356, 3.339], [3.919, 7.606, 4.697], [6.765, 1.756, 3.532]], "H": [[3.796, 0.778, 3.756], [8.386, 0.464, 0.977], [8.321, 2.257, 5.331], [3.465, 0.388, 1.472], [4.07, 7.544, 5.769], [3.554, 9.172, 6.111], [1.559, 5.291, 5.831], [7.226, 7.243, 2.9], [8.288, 9.083, 8.93], [7.081, 0.882, 9.048], [5.563, 6.325, 4.6], [5.558, 6.009, 2.195], [6.838, 6.922, 0.699], [9.259, 2.034, 3.164], [6.991, 8.793, 5.517], [6.273, 8.373, 3.766], [3.625, 2.628, 8.951], [4.072, 3.738, 0.884], [6.89, 6.525, 6.338], [7.001, 2.399, 1.534], [2.378, 8.191, 7.691], [2.559, 6.222, 2.716], [1.58, 0.188, 6.811], [1.936, 5.981, 8.333], [6.609, 1.69, 6.649], [1.675, 9.027, 5.061], [2.465, 6.663, 6.266], [2.795, 9.295, 3.108], [8.247, 1.113, 6.839], [7.77, 2.809, 9.037], [5.485, 4.872, 1.132], [3.748, 2.832, 5.906], [0.384, 0.782, 4.604], [4.294, 8.562, 4.375], [2.85, 7.583, 4.491], [7.615, 1.19, 3.918], [4.947, 0.679, 6.651], [1.751, 4.332, 7.918], [5.929, 3.322, 0.541], [9.327, 4.237, 6.209], [8.486, 2.707, 7.486], [8.31, 0.073, 2.655], [5.497, 2.804, 7.385], [0.451, 1.555, 9.155], [4.788, 0.652, 2.278], [6.6, 8.252, 8.875], [4.388, 2.476, 2.265], [3.822, 8.427, 2.193], [0.328, 2.309, 6.481], [0.001, 9.281, 6.173], [7.284, 5.194, 2.214], [3.22, 6.968, 1.572], [1.828, 3.106, 6.887], [1.671, 3.553, 0.436], [8.948, 3.028, 0.86], [4.791, 8.134, 7.763], [6.557, 8.633, 7.181], [3.9, 5.427, 1.165], [1.784, 3.864, 4.728], [1.543, 5.277, 0.667], [5.022, 4.426, 2.589], [1.757, 5.631, 4.053], [5.932, 1.701, 5.38], [0.976, 1.865, 1.725], [1.017, 7.421, 7.576], [8.796, 8.828, 4.697], [5.697, 0.22, 4.571], [0.141, 4.825, 7.906], [6.228, 6.016, 8.587], [7.573, 7.036, 8.456]]}}, "structure_relaxed_by_dft": {"cubic_cell_side_angstrom": 9.327, "positions_angstrom": {"C": [[5.137, 6.879, 2.659], [1.881, 4.208, 2.434], [8.788, 3.96, 1.383], [1.938, 9.304, 0.213], [8.523, 0.096, 6.896], [1.057, 8.608, 2.421], [2.407, 5.188, 7.774], [0.211, 7.591, 8.256], [5.132, 1.164, 0.174], [4.817, 4.846, 6.327], [8.587, 6.811, 5.183], [6.319, 7.831, 2.822], [4.199, 8.087, 8.657], [2.475, 5.581, 6.322], [1.794, 0.409, 3.066], [3.687, 5.078, 5.616], [8.767, 5.512, 4.661], [6.287, 7.804, 0.478], [8.502, 4.351, 5.538], [2.424, 2.876, 2.958], [0.877, 0.679, 8.656], [6.165, 1.272, 8.674], [5.657, 1.276, 4.437], [2.001, 1.86, 5.22], [9.096, 9.053, 8.225], [1.39, 2.175, 6.57], [1.717, 1.048, 7.472], [7.81, 7.086, 6.447], [7.248, 4.543, 6.305], [2.913, 8.742, 8.456], [3.669, 4.852, 8.455], [7.72, 0.329, 1.801], [0.311, 7.67, 3.148], [7.572, 3.013, 8.01], [6.381, 2.186, 7.561], [4.228, 1.654, 4.194], [4.699, 4.067, 3.553], [1.605, 2.914, 4.252], [2.497, 5.346, 3.323], [0.252, 4.103, 2.696], [0.008, 6.472, 2.518], [3.955, 2.774, 3.212], [6.776, 1.484, 2.071], [6.499, 8.74, 1.623], [6.001, 3.957, 4.319], [4.825, 4.819, 7.786], [1.439, 0.628, 4.54], [8.557, 5.263, 8.296], [4.137, 7.51, 1.732], [3.167, 0.815, 7.856], [9.297, 6.374, 1.118], [7.02, 3.127, 4.006], [7.385, 8.541, 6.491], [6.068, 4.529, 5.652], [8.642, 5.223, 0.509], [3.887, 0.774, 6.533], [8.334, 3.133, 4.705], [3.505, 1.848, 5.504], [6.134, 4.946, 8.486], [8.389, 6.718, 7.843], [3.83, 5.183, 4.109], [3.5, 4.602, 0.589], [4.652, 6.491, 4.014], [0.53, 7.375, 0.381], [4.809, 7.698, 0.433], [1.96, 1.638, 2.116], [2.779, 1.017, 0.939], [1.229, 8.373, 1.077], [9.064, 7.832, 4.426], [5.58, 0.679, 1.544], [7.366, 4.484, 7.766], [0.151, 2.953, 3.706], [3.693, 1.578, 9.129], [2.085, 4.381, 0.965], [6.21, 4.378, 0.556], [7.477, 4.684, 1.286], [9.116, 5.358, 3.346], [3.927, 7.615, 4.685], [6.767, 1.744, 3.541]], "H": [[3.789, 0.774, 3.756], [8.4, 0.471, 0.979], [8.32, 2.244, 5.35], [3.477, 0.406, 1.468], [4.064, 7.538, 5.759], [3.563, 9.16, 6.111], [1.552, 5.286, 5.825], [7.221, 7.227, 2.903], [8.295, 9.066, 8.946], [7.099, 0.884, 9.039], [5.566, 6.321, 4.589], [5.542, 6.0, 2.18], [6.842, 6.898, 0.699], [9.257, 2.034, 3.171], [7.011, 8.821, 5.509], [6.258, 8.375, 3.754], [3.634, 2.641, 8.922], [4.072, 3.748, 0.911], [6.876, 6.54, 6.357], [6.99, 2.39, 1.533], [2.392, 8.182, 7.687], [2.555, 6.235, 2.717], [1.583, 0.19, 6.816], [1.969, 6.009, 8.342], [6.641, 1.682, 6.644], [1.652, 9.022, 5.062], [2.448, 6.676, 6.25], [2.782, 9.29, 3.112], [8.232, 1.13, 6.893], [7.734, 2.824, 9.062], [5.469, 4.885, 1.126], [3.765, 2.831, 5.906], [0.374, 0.793, 4.608], [4.327, 8.565, 4.372], [2.86, 7.61, 4.459], [7.622, 1.181, 3.927], [4.957, 0.683, 6.65], [1.712, 4.368, 7.932], [5.925, 3.33, 0.542], [0.012, 4.216, 6.22], [8.497, 2.711, 7.532], [8.32, 0.073, 2.659], [5.5, 2.787, 7.362], [0.463, 1.547, 9.18], [4.793, 0.64, 2.274], [6.6, 8.236, 8.87], [4.38, 2.459, 2.258], [3.82, 8.432, 2.201], [0.326, 2.301, 6.487], [9.321, 0.004, 6.184], [7.279, 5.215, 2.209], [3.216, 6.975, 1.558], [1.818, 3.115, 6.903], [1.684, 3.509, 0.439], [8.941, 3.023, 0.869], [4.807, 8.127, 7.754], [6.543, 8.667, 7.172], [3.857, 5.448, 1.159], [1.789, 3.867, 4.736], [1.524, 5.233, 0.633], [5.01, 4.435, 2.586], [1.76, 5.634, 4.061], [5.931, 1.686, 5.391], [0.979, 1.879, 1.712], [1.025, 7.421, 7.552], [8.841, 8.823, 4.726], [5.688, 0.207, 4.587], [0.133, 4.822, 7.892], [6.209, 6.029, 8.56], [7.592, 7.052, 8.47]]}}, "run_times": ["melt and quenches on learned NEPs in LAMMPS, and an anneal on PET-MAD-S 1.6, 6 runs (149 atoms): 14,319 to 14,519 s each on 4 vCPUs (AMD EPYC).", "r²SCAN+rVV10 relaxation in VASP, 5 runs (149 atoms): 375 to 1,608 s each on 16 vCPUs (AMD EPYC).", "r²SCAN response to a field in VASP, with no result, 3 runs: 48 to 100 s each on 16 vCPUs (AMD EPYC).", "r²SCAN+rVV10 elastic constants in VASP, 5 runs (149 atoms): 660 to 1,275 s each on 16 vCPUs (AMD EPYC, Intel Xeon).", "HSE06 levels in VASP, 4 runs (149 atoms): 87 to 501 s each on 16 vCPUs (AMD EPYC, Intel Xeon).", "r²SCAN optical spectrum in VASP, 4 runs (149 atoms): 409 to 1,184 s each on 16 vCPUs (AMD EPYC, Intel Xeon).", "r²SCAN response to a field in VASP (149 atoms): 878 s on 16 vCPUs (AMD EPYC).", "r²SCAN+rVV10 force constants in VASP (149 atoms): 591 s on 16 vCPUs (AMD EPYC)."]}